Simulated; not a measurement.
{"formula": "CuC2NH2Br", "space_group": "P-1", "property": "Seebeck coefficient against doping and temperature", "of": {"carriers": "electrons"}, "method": {"name": "Boltzmann equation at a constant relaxation time, on r²SCAN's bands with spin–orbit coupling and without rVV10", "program": "The DFT code and BoltzTraP2 26.3.1", "known_error": "In our only tests with gaps over 1 eV in r²SCAN, on three oxides and TiCoSb, whose gaps reach 2.2 eV, it fell short of all 14 measured coefficients, typically by a third."}, "notes": ["BoltzTraP2 interpolated the bands from 335 k-points that symmetry leaves distinct, and misses further points near the edges by about 1 meV.", "Each mass is that of one parabolic band with as many electrons and the same conductivity or Seebeck coefficient. Those are of the electrons alone, and count the undoped crystal's own among them.", "While one sign of carrier conducts, the coefficient depends on how the relaxation time changes with energy, and not on its length. The second set of values has scattering in proportion to the density of states, which in doped crystals missed measurements by more, nearly always falling short, and sometimes had the wrong sign.", "The highest power factor is sought among the dopings of 10¹⁷ to 10²¹ per cm³ that give the coefficient the carriers' own sign, and leave the Fermi level within 0.5 eV of the gap.", "Doping only moves the Fermi level in the static crystal's bands, which is crude at 10²¹ per cm³. Phonon drag and polarons are left out, and whether the crystal can be so doped or so heated isn't calculated.", "The remaining notes are on the crystal's structure and ground state.", "r²SCAN binds monovalent Cu in halides too weakly against divalent Cu and the metal, by 0.3 to 0.5 eV for each Cu atom in our tests against measurement. So it makes the real CuCl, CuBr and CuI unstable, and halides with less Cu too stable.", "r²SCAN+rVV10 puts Cu's and Ag's filled d levels too high, so such a compound's gap is typically 0.6 to 1.1 eV too narrow, and can close."], "caution": "Some of these results are doubtful; see the notes after them.", "structure": {"cell": {"a": 3.772, "b": 6.897, "c": 7.734, "alpha": 109.03, "beta": 99.26, "gamma": 95.76}, "sites": [["Cu", "2i", 0.1986, 0.443, 0.3728], ["C", "2i", 0.1148, 0.8262, 0.0098], ["C", "2i", 0.1887, 0.0068, 0.1643], ["N", "2i", 0.0746, 0.1826, 0.1561], ["H", "2i", 0.2102, 0.6857, 0.0181], ["H", "2i", 0.3403, 0.0117, 0.2976], ["Br", "2i", 0.2698, 0.3325, 0.6508]], "relaxed_in": "r²SCAN+rVV10", "starting_structure": "a measured one from the Crystallography Open Database"}, "values": {"net_doping_per_cm3": [1e+18, 1e+19, 1e+20, 1e+21], "seebeck_coefficient_microvolt_per_K": {"300 K": [-686, -488, -290, -97], "600 K": [-733, -539, -341, -141], "900 K": [-198, -501, -363, -161]}, "seebeck_coefficient_with_scattering_by_density_of_states_microvolt_per_K": {"300 K": [-669, -471, -274, -83], "600 K": [-717, -521, -322, -120], "900 K": [-364, -510, -346, -143]}, "seebeck_coefficient_by_axis_microvolt_per_K": {"best conducting": {"300 K": [-684, -486, -287, -93], "600 K": [-731, -534, -335, -134], "900 K": [-460, -542, -356, -153]}, "second": {"300 K": [-692, -494, -296, -107], "600 K": [-735, -554, -355, -157], "900 K": [118, -384, -376, -177]}, "third": {"300 K": [-706, -508, -311, -128], "600 K": [-759, -578, -380, -183], "900 K": [136, -433, -400, -200]}}, "conductivity_over_relaxation_time_1e18_per_ohm_m_s": {"300 K": [0.0088, 0.088, 0.88, 8.1], "600 K": [0.0075, 0.075, 0.74, 6.7], "900 K": [0.028, 0.066, 0.59, 5.3]}, "conductivity_over_relaxation_time_by_axis_1e18_per_ohm_m_s": {"best conducting": {"300 K": [0.021, 0.21, 2.1, 19], "600 K": [0.017, 0.17, 1.7, 15], "900 K": [0.045, 0.14, 1.3, 12]}, "second": {"300 K": [0.0046, 0.046, 0.46, 4.4], "600 K": [0.0043, 0.042, 0.42, 4.0], "900 K": [0.03, 0.044, 0.36, 3.4]}, "third": {"300 K": [0.0009, 0.009, 0.09, 0.97], "600 K": [0.00098, 0.0097, 0.098, 1.0], "900 K": [0.0071, 0.011, 0.094, 0.93]}}, "undoped_seebeck_coefficient_microvolt_per_K": {"600 K": -108, "900 K": -85}, "undoped_seebeck_coefficient_with_scattering_by_density_of_states_microvolt_per_K": {"600 K": -392, "900 K": -281}, "undoped_seebeck_coefficient_by_axis_microvolt_per_K": {"best conducting": {"600 K": -317, "900 K": -168}, "second": {"600 K": 36, "900 K": -51}, "third": {"600 K": 423, "900 K": 230}}, "undoped_conductivity_over_relaxation_time_1e18_per_ohm_m_s": {"600 K": 0.00071, "900 K": 0.026}, "undoped_conductivity_over_relaxation_time_by_axis_1e18_per_ohm_m_s": {"best conducting": {"600 K": 0.0011, "900 K": 0.041}, "second": {"600 K": 0.00084, "900 K": 0.03}, "third": {"600 K": 0.0002, "900 K": 0.0075}}, "undoped_carriers_of_each_sign_per_cm3": {"600 K": 5.3e+16, "900 K": 2.5e+18}, "fermi_level_above_the_conduction_band_bottom_eV": {"300 K": [-0.15, -0.09, -0.03, 0.06], "600 K": [-0.35, -0.23, -0.11, 0.04], "900 K": [-0.47, -0.38, -0.2, 0.0]}, "conductivity_mass_in_electron_masses": {"300 K": [3.2, 3.2, 3.2, 3.5], "600 K": [3.8, 3.8, 3.8, 4.2], "900 K": [4.7, 4.7, 4.7, 5.3]}, "seebeck_mass_in_electron_masses": {"300 K": [4.5, 4.5, 4.4, 3.5], "600 K": [3.3, 3.3, 3.3, 2.8], "900 K": [2.6, 2.6, 2.6, 2.3]}, "highest_power_factor_over_relaxation_time_1e10_W_per_m_K2_s": {"300 K": 10, "600 K": 14, "900 K": 14}, "doping_at_that_power_factor_per_cm3": {"300 K": 4e+20, "600 K": 6e+20, "900 K": 7e+20}, "seebeck_coefficient_at_that_power_factor_microvolt_per_K": {"300 K": -175, "600 K": -188, "900 K": -195}, "gap_of_these_bands_eV": 1.02}, "ground_state": {"method": "r²SCAN+rVV10", "program": "dft", "energy_above_hull_meV_per_atom": 209, "magnetic_order": "none"}, "notes_on_the_results": {"notes": ["The undoped crystal's own electrons and holes change the coefficient by 10 μV/K or more up to 10¹⁹ per cm³ at 900 K, and the second set's often at heavier doping and lower temperature too. Those values hang on the gap, and on giving electrons and holes the same relaxation time. r²SCAN usually makes a gap too narrow. HSE06 gives these bands a gap of 2.04 eV.", "The bands have a gap of 1.02 eV, against a gap of 1.03 eV without spin–orbit coupling.", "Within 0.3 eV of their bottom, the conduction bands have minima at the zone-boundary point k = (0.5, −0.5, 0) (one valley). Here k is in the reciprocal axes of the conventional cell. Valleys with a barrier of under 15 meV between them count as one.", "The undoped values hang on the gap, and the coefficient above all on the assumption that electrons and holes have the same relaxation time. At 600 K they hold only for a perfect crystal, since a real one's defects can outnumber so few carriers. At 300 K the gap is too wide for the sums to give them.", "The values without an axis are for grains of all orientations side by side. In so low a symmetry the axes are the conductivity's principal ones, which are found anew at each doping and temperature. It can conduct under 5% as well along the third as it does at best, so the coefficient there is of little use, and a few carriers of the other sign can set it."]}, "run_times": {"this_property": ["r²SCAN single point (14 atoms, 54 k-points): 9 s on 4 vCPUs (AMD EPYC).", "r²SCAN single point (14 atoms, 240 k-points): 10 s on 16 vCPUs (AMD EPYC).", "r²SCAN single point with band energies, 2 runs (14 atoms, 54 k-points): 5 s (bands at 67 k-points) and 6 s (bands at 200 k-points) on 16 vCPUs (AMD EPYC).", "r²SCAN+SOC single point with band energies, 2 runs (14 atoms, 54 k-points): 21 s (bands at 122 k-points) and 36 s (bands at 253 k-points) on 16 vCPUs (AMD EPYC).", "BoltzTraP2, band interpolation and Boltzmann transport (14 atoms, 8 bands, 335 irreducible k-points): 4 s on 4 vCPUs (Intel Xeon).", "BoltzTraP2, band interpolation and search for valleys (14 atoms, 8 bands, 335 irreducible k-points): 2 s on 4 vCPUs (Intel Xeon).", "Together these used 22 vCPU-minutes."]}}